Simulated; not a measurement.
{"formula": "Rh10GeAs4", "space_group": "R-3m", "property": "optical response and colour of a metal", "method": {"name": "r²SCAN", "program": "dft", "known_error": "In our tests on 21 metals, its reflectance near 633 nm missed the measured one by 4 percentage points in the median, but by 19 to 28 in copper, TiN and AuAl₂, and in an earlier test by 38 in VN."}, "notes": ["The spectrum is that of independent particles, without local fields or spin–orbit coupling. The free electrons' damping isn't calculated, but taken as 0.1 eV. The transitions between bands are smeared by 0.1 eV, and their lifetimes, which would smooth peaks and dips, are left out.", "A reflectance is a flat surface's at normal incidence, and the colour is that of its mirror reflection in daylight. They and ε are means over polarisations. The film is free-standing and has that mean ε, and the sunlight is AM1.5G. The sphere is far smaller than the wavelength, and a value for a range is a mean over photon energy. The dip is the lowest clear local minimum from 390 to 750 nm, and its place is only rough.", "The lowest plasmon is taken as the first energy at which ε₁ rises through zero with an ε₂ under 2, or under 5 if that zero is sharp. The strongest peak of energy loss can lie far higher. Over 8 eV ε₁ often grazes zero, so the plasmon can be many eV wide, and another zero could have counted. Its energy hasn't been tested against measurement."], "structure": {"cell": {"a": 4.027, "c": 49.264}, "sites": [["Rh", "6c", 0, 0, 0.0506], ["Rh", "6c", 0, 0, 0.15], ["Rh", "6c", 0, 0, 0.2498], ["Rh", "6c", 0, 0, 0.3503], ["Rh", "6c", 0, 0, 0.45], ["Ge", "3a", 0, 0, 0], ["As", "6c", 0, 0, 0.2], ["As", "6c", 0, 0, 0.3998]], "relaxed_in": "r²SCAN", "starting_structure": "a calculated one, made by putting other elements into a structure from the Materials Project or the Crystallography Open Database and relaxing it with the learned potential PET-OMat"}, "values": {"unscreened_plasma_energy_of_free_electrons_eV": 6.16, "least_unscreened_plasma_energy_over_polarisations_eV": 5.93, "polarisation_of_plasmon_and_onset": "none, as they are those of the mean ε", "lowest_plasmon_eV": 21.82, "interband_onset_eV": null, "reflectance_percent": {"450 nm": 40, "550 nm": 50, "633 nm": 48, "650 nm": 48}, "permittivity_at_633_nm": {"ε1": 0.51, "ε2": 15}, "dip_in_reflectance": {"wavelength_nm": 420, "reflectance_percent": 37}, "interband_ε2": {"0.5 eV": 32, "0.75 eV": 16, "1 eV": 16, "1.25 eV": 14, "1.5 eV": 12, "2 eV": 14, "3 eV": 9.7, "5 eV": 10}, "colour_CIELAB": {"L*": 76, "a*": -7, "b*": 8, "C*": 11}, "sunlight_absorbed_by_an_opaque_piece_percent": 40, "daylight_through_a_10_nm_film_percent": 28, "width_of_hyperbolic_range_eV": 0.0, "absorption_of_a_small_sphere_in_water_um2_per_um3": {"400 to 700 nm": 19, "700 to 1350 nm": 7.9}, "mean_interband_ε2_from_800_to_2500_nm": 16}, "ground_state": {"method": "r²SCAN", "program": "dft", "energy_above_hull_meV_per_atom": 6, "magnetic_order": "none"}, "notes_on_the_results": {"notes": ["The free electrons' plasma energy is 6.16 eV (6.3 across c and 5.9 along c). The mean ε₁ first rises through zero at 1.87 eV, but with an ε₂ of 15 that is too damped to count as a plasmon. The lowest zero that is sharp, or has little loss, is the plasmon at 21.82 eV.", "Up to 8 eV, the mean ε₂ of the transitions between bands has local peaks of 16 at 2.3 eV and 13 at 3.5 eV. It is already over 1 at 0.3 eV, the lowest energy that is looked at, so no onset is given. A clear window, in which it stays under 1 just above the plasmon, is looked for only where the plasmon lies under 5 eV.", "Between 0.5 and 5 eV, a small sphere of it in water absorbs with its most prominent peak at 2.68 eV, where its cross-section for each volume is 28 μm² per μm³ and ε is −1.1 + 9.5i. By 5 eV that cross-section has risen further, to 50. The sphere's plasmon needs ε₁ near −3.5 and a small ε₂.", "From 6.84 eV to 6.94 eV, ε₁ is negative for one polarisation and positive for another. But to count as hyperbolic it has to be larger in size than ε₂ in both, and no such range is 0.05 eV wide. Within that stretch it comes nearest at 6.89 eV, where ε is −0.16 + 3.5i across c and 0.15 + 3.6i along c."]}, "run_times": {"this_property": ["r²SCAN single point with independent-particle optics (15 atoms, 289 k-points, 245 bands, k·p interpolation between the k-points): 7.9 min on 4 vCPUs (Intel Xeon)."]}}